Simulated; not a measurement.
{"formula": "EuCrOsO6", "space_group": "P-31c", "property": "band gap", "method": {"name": "HSE06, without phonons or spin–orbit coupling", "program": "dft", "known_error": "In our tests on 44 magnetic insulators of 3d metals, HSE06 missed the measured gap, mostly an edge of absorption, by 0.7 eV on average, and was usually too wide."}, "notes": ["The least direct gap is taken within one spin.", "HSE06's band edges were sought on its k-mesh, at points where the ground state's bands lie at or near their edges, and where its own levels pointed to a narrower gap. So a place that symmetry doesn't fix is usually taken from those bands, and is only rough.", "HSE06 with spin–orbit coupling isn't set up here for magnets.", "Spin–orbit coupling, which is left out, splits a partly filled f shell, and may change this gap markedly.", "Coordinates of k are in the reciprocal axes of the conventional cell.", "The remaining notes are on the crystal's structure and ground state.", "r²SCAN can make the volume of a compound of divalent Eu 5% too small. It also binds trivalent Eu too weakly, by about 0.6 eV for each Eu atom beyond its usual error, in our test against measurement.", "The magnetic orders were compared without spin–orbit coupling, which is strong on Os, and can change which is lowest.", "r²SCAN can give a metal moments that are too large, or that the real one lacks, and can choose the wrong order."], "caution": "Some of these results are doubtful; see the notes after them.", "values": {"band_gap_eV": 0.45, "gap_type": "indirect", "valence_top_at": "near k = (0.26, 0.26, 0.05)", "conduction_bottom_at": "Γ", "least_direct_gap_eV": 0.75, "least_direct_gap_at": "Γ", "band_gap_with_spin_orbit_eV": null}, "structure": {"cell": {"a": 5.107, "c": 10.016}, "sites": [["Eu", "2b", 0, 0, 0], ["Cr", "2c", "1/3", "2/3", 0.25], ["Os", "2d", "2/3", "1/3", 0.25], ["O", "12i", 0.0034, 0.3745, 0.644]], "relaxed_in": "r²SCAN", "starting_structure": "a calculated one from the Open Quantum Materials Database"}, "ground_state": {"method": "r²SCAN", "program": "dft", "energy_above_hull_meV_per_atom": 29, "band_gap_eV": 0.0, "band_gap_with_spin_orbit_eV": 0.0, "magnetic_order": "ferromagnetic"}, "notes_on_the_results": {"notes": ["Both edges belong to the majority spin.", "HSE06's state is the lower of two that were found with the d or f orbitals filled differently, by 97 meV per atom.", "HSE06 can hold up moments and open a false gap in a compound of a 4d or 5d metal that is really a metal, as many ruthenates and molybdates are.", "The remaining notes are on the crystal's structure and ground state.", "Its Eu has a moment of about 6 μB, which marks it as trivalent, or nearly so. The real trivalent ion has no moment in its ground state, since its orbital moment, which is left out here, cancels its spin. r²SCAN also puts its one empty majority-spin 4f level at or just above the Fermi level, which closes any real gap or makes it far too narrow.", "The Os ions lie on a symmetry axis and, by a rough count from the net moment, may have their d level partly filled, and no run started from a Jahn–Teller distortion that alternates from ion to ion. So r²SCAN could have missed a gap that needs such a distortion, or an order of the orbitals or charges.", "r²SCAN puts europium's filled 4f states too high, which often closes a gap, and then makes its magnetic order unreliable. In that functional the crystal's electrons nearly fill whole bands, so the real one may well be a semiconductor."]}, "run_times": {"this_property": ["HSE06 single point with band energies (18 atoms, 75 k-points, bands at 14 k-points, spin-polarised): 21 min on 16 vCPUs (Intel Xeon).", "PBEsol+U single point, 4 runs (18 atoms, 12 k-points, spin-polarised): 15 s to 3.4 min each on 4 vCPUs (Intel Xeon), summing to 9.6 min.", "PBEsol+U search for the lowest filling of the orbitals (18 atoms, 12 k-points, spin-polarised, light settings): 8.0 min on 4 vCPUs (Intel Xeon).", "PBEsol+U single point, 4 runs (18 atoms, 12 k-points, spin-polarised): 13 to 20 s each on 4 vCPUs (Intel Xeon), summing to 66 s.", "HSE06 single point with band energies, 2 runs (18 atoms, 75 k-points, spin-polarised): 3.3 min (bands at 9 k-points) and 3.5 min (bands at 14 k-points) on 16 vCPUs (Intel Xeon).", "Together these used 8.6 vCPU-hours."]}}